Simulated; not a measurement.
{"formula": "Sr2PtCu2", "space_group": "Immm", "property": "electric field gradients and quadrupole couplings", "method": {"name": "r²SCAN", "program": "dft", "known_error": "These runs use's own PAW data, which differ from the ground state's."}, "notes": ["The gradients are for atoms at rest. Vzz is the tensor's principal value of largest size. A coupling is the size of eQVzz/h, for the isotope's tabulated quadrupole moment Q (Stone, IAEA, INDC(NDS)-0833, 2021).", "Spin–orbit coupling is left out, which can move the gradients at and beside Pt. In our tests it moved some heavy elements' by next to nothing, and Bi's in Bi₂Se₃ by over half.", "We haven't compared a gradient at Pt with measurement, so the known error doesn't cover it."], "caution": "Some of these results are doubtful; see the notes after them.", "structure": {"cell": {"a": 4.685, "b": 5.081, "c": 9.416}, "sites": [["Sr", "4i", 0, 0, 0.3116], ["Pt", "2b", 0, 0.5, 0.5], ["Cu", "4g", 0, 0.244, 0]], "relaxed_in": "r²SCAN", "starting_structure": "a calculated one from the Alexandria database"}, "values": {"sites": {"Sr": {"Vzz_1e21_V_per_m2": -4.11, "asymmetry": 0.03, "isotope": "87Sr", "quadrupole_coupling_size_MHz": 30.3, "highest_NQR_line_MHz": 5.05}, "Pt": {"Vzz_1e21_V_per_m2": -30.5, "asymmetry": 0.04, "Vzz_axis": "along a"}, "Cu": {"Vzz_1e21_V_per_m2": 7.15, "asymmetry": 0.13, "isotope": "63Cu", "quadrupole_coupling_size_MHz": 38.0, "highest_NQR_line_MHz": 19.1}}}, "ground_state": {"method": "r²SCAN", "program": "dft", "energy_above_hull_meV_per_atom": 66, "magnetic_order": "none"}, "notes_on_the_results": {"notes": ["By Löwdin's projections in the DFT code, Pt's d orbitals hold 9.21 electrons, and dxy + dx²−y² − (dxz + dyz)/2 − dz² is +0.03, with z along the axis of Vzz. These counts move charge from anions to cations, so they compare only between sites with like neighbours, and to about 0.03 electron. A positive imbalance makes Vzz more positive, but uneven p orbitals, which aren't counted, often outweigh it.", "The gradient at Pt is what is left of large parts that cancel.", "At Sr and Cu, a coarser mesh of k-points may change the gradient by up to a quarter, or by 0.04 × 10²¹ V/m² where it is small."]}, "run_times": {"this_property": ["r²SCAN single point with electric field gradients (5 atoms, 3,888 k-points): 2.6 min on 4 vCPUs (Intel Xeon).", "r²SCAN single point with electric field gradients on a coarser k-mesh as a check (5 atoms, 1,944 k-points): 47 s on 4 vCPUs (Intel Xeon).", "r²SCAN single point (5 atoms, 784 k-points): 15 s on 4 vCPUs (AMD EPYC).", "Together these used 14 vCPU-minutes."]}}